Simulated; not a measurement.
{"formula": "C14H16N2O6Zn", "space_group": "P2_1/c", "property": "one free layer's structure and bands, and the energy to peel it off the crystal", "method": {"name": "r²SCAN+rVV10, with HSE06 for the gap that is marked so", "program": "dft", "known_error": "In our tests its exfoliation energies lay within the wide scatter of measurements for three crystals and 35% under the one measurement for a fourth, the gaps of 11 monolayers were on average a fifth narrower than tunnelling spectra give on a substrate (which itself narrows them), and the ionisation energies of three dichalcogenides were within 0.15 eV of the usual values on a substrate, so that with the narrow gaps their affinities came out 0.4 to 0.6 eV too large, while wide-gap BN's ionisation energy was 1.5 eV too small. Those tests were all without HSE06."}, "notes": ["Energies are for each Å² that the layer has in the crystal.", "The layers touch through hydrogen atoms and may be held by hydrogen bonds, which hold none of the crystals in our tests.", "The layer's values leave out spin–orbit coupling.", "The shortest contact between the crystal's layers is H–O.", "The layer was relaxed with about 14 Å of vacuum between its images, keeping its symmetry, and wasn't tested for distortions or unstable vibrations. Its cell is converged to about 0.3% by its stress, with any steps made between relaxations in fixed cells.", "The space group and the ground state are the bulk crystal's, as are the sizes of the errors in the later notes, though their warnings about the method hold for the layer too.", "The remaining notes are on the crystal's structure and ground state.", "The gap in r²SCAN+rVV10 is typically 20 to 30% too narrow, by our tests."], "caution": "Some of these results are doubtful; see the notes after them.", "structure": {"free_layer": {"layer_group_in_its_standard_setting": "p2_1/b11", "cell": {"a": 7.706, "b": 15.238, "gamma": 90.0}, "columns": ["element", "x", "y", "height_Å"], "atoms": [["N", 0.0949, 0.1162, -1.005], ["N", 0.4051, 0.6162, -1.005], ["N", 0.5949, 0.3838, 1.005], ["N", 0.9051, 0.8838, 1.005], ["H", 0.1246, 0.6779, -3.387], ["H", 0.3754, 0.1779, -3.387], ["H", 0.2415, 0.8258, -2.76], ["H", 0.2585, 0.3258, -2.76], ["H", 0.5741, 0.4846, -2.559], ["H", 0.9259, 0.9846, -2.559], ["H", 0.2363, 0.5461, -2.187], ["H", 0.2637, 0.0461, -2.187], ["H", 0.5248, 0.8981, -1.68], ["H", 0.9752, 0.3981, -1.68], ["H", 0.7389, 0.5011, -1.652], ["H", 0.7611, 0.0011, -1.652], ["H", 0.599, 0.8492, -0.189], ["H", 0.901, 0.3492, -0.189], ["H", 0.0602, 0.8038, -0.142], ["H", 0.4398, 0.3038, -0.142], ["H", 0.5602, 0.6962, 0.142], ["H", 0.9398, 0.1962, 0.142], ["H", 0.099, 0.6508, 0.189], ["H", 0.401, 0.1508, 0.189], ["H", 0.2389, 0.9989, 1.652], ["H", 0.2611, 0.4989, 1.652], ["H", 0.0248, 0.6019, 1.68], ["H", 0.4752, 0.1019, 1.68], ["H", 0.7363, 0.9539, 2.187], ["H", 0.7637, 0.4539, 2.187], ["H", 0.0741, 0.0154, 2.559], ["H", 0.4259, 0.5154, 2.559], ["H", 0.7415, 0.6742, 2.76], ["H", 0.7585, 0.1742, 2.76], ["H", 0.6246, 0.8221, 3.387], ["H", 0.8754, 0.3221, 3.387], ["Zn", 0.0, 0.0, 0.0], ["Zn", 0.5, 0.5, 0.0], ["C", 0.2234, 0.685, -2.626], ["C", 0.2766, 0.185, -2.626], ["C", 0.2121, 0.2667, -2.276], ["C", 0.2879, 0.7667, -2.276], ["C", 0.2146, 0.1112, -1.971], ["C", 0.2854, 0.6112, -1.971], ["C", 0.0881, 0.2731, -1.263], ["C", 0.4119, 0.7731, -1.263], ["C", 0.0148, 0.3593, -0.814], ["C", 0.4852, 0.8593, -0.814], ["C", 0.0349, 0.1955, -0.657], ["C", 0.4651, 0.6955, -0.657], ["C", 0.1476, 0.4147, -0.053], ["C", 0.3524, 0.9147, -0.053], ["C", 0.6476, 0.0853, 0.053], ["C", 0.8524, 0.5853, 0.053], ["C", 0.5349, 0.3045, 0.657], ["C", 0.9651, 0.8045, 0.657], ["C", 0.5148, 0.1407, 0.814], ["C", 0.9852, 0.6407, 0.814], ["C", 0.5881, 0.2269, 1.263], ["C", 0.9119, 0.7269, 1.263], ["C", 0.7146, 0.3888, 1.971], ["C", 0.7854, 0.8888, 1.971], ["C", 0.7121, 0.2333, 2.276], ["C", 0.7879, 0.7333, 2.276], ["C", 0.7234, 0.815, 2.626], ["C", 0.7766, 0.315, 2.626], ["O", 0.6349, 0.4614, -1.798], ["O", 0.865, 0.9614, -1.798], ["O", 0.6127, 0.062, -1.116], ["O", 0.8873, 0.562, -1.116], ["O", 0.2144, 0.9326, -0.688], ["O", 0.2856, 0.4326, -0.688], ["O", 0.7144, 0.5674, 0.688], ["O", 0.7856, 0.0674, 0.688], ["O", 0.1127, 0.438, 1.116], ["O", 0.3873, 0.938, 1.116], ["O", 0.1349, 0.0386, 1.798], ["O", 0.3651, 0.5386, 1.798]], "relaxed_in": "r²SCAN+rVV10"}, "bulk_crystal": {"cell": {"a": 9.093, "b": 8.438, "c": 11.065, "beta": 125}, "sites": [["N", "4e", 0.2578, 0.0678, 0.0546], ["H", "4e", 0.0181, 0.1543, 0.1997], ["H", "4e", 0.0918, -0.0132, 0.2865], ["H", "4e", 0.1475, 0.1762, 0.854], ["H", "4e", 0.1727, 0.0424, 0.6396], ["H", "4e", 0.2796, 0.7056, 0.3432], ["H", "4e", 0.2992, 0.0432, 0.5646], ["H", "4e", 0.389, 0.535, 0.76], ["H", "4e", 0.4395, 0.227, 0.4117], ["Zn", "2a", 0, 0, 0], ["C", "4e", 0.1449, 0.6684, 0.024], ["C", "4e", 0.2599, 0.5299, 0.1229], ["C", "4e", 0.2717, 0.1518, 0.9594], ["C", "4e", 0.4093, 0.6669, 0.3714], ["C", "4e", 0.4077, 0.0331, 0.1866], ["C", "4e", 0.4219, 0.5789, 0.2708], ["C", "4e", 0.4356, 0.2047, -0.0073], ["O", "4e", 0.0932, 0.0612, 0.2186], ["O", "4e", 0.0987, 0.6689, 0.8923], ["O", "4e", 0.1008, 0.7287, 0.5797]], "relaxed_in": "r²SCAN+rVV10", "starting_structure": "a measured one from the Crystallography Open Database"}}, "values": {"exfoliation_energy_meV_per_Å2": 21.9, "exfoliation_energy_meV_per_atom": 35, "exfoliation_energy_without_relaxing_the_layer_meV_per_Å2": 30.3, "layer_band_gap_eV": 3.61, "layer_gap_is_direct": true, "layer_valence_top_at": "Γ", "layer_conduction_bottom_at": "Γ", "layer_band_gap_hse06_eV": 4.85, "layer_ionisation_energy_eV": 5.42, "layer_electron_affinity_eV": 1.81, "layer_magnetic_order": "none", "layer_thickness_between_outermost_nuclei_Å": 6.77, "layer_strain_when_freed_percent": {"least": -8.7, "greatest": 2.2}, "layer_spacing_in_the_crystal_Å": 5.53, "shortest_contact_between_layers_Å": 1.74}, "ground_state": {"method": "r²SCAN+rVV10", "program": "dft", "energy_above_hull_meV_per_atom": 144, "magnetic_order": "none"}, "notes_on_the_results": {"notes": ["The layer changes its shape when it's freed, with atoms moving by up to 1.2 Å.", "Where the edges lie is less sure than the gap, since other valleys may come close.", "In HSE06, by the DFT code, at the same positions and without spin–orbit coupling, the layer's gap is 4.85 eV, direct or nearly so. The crystal's gap in HSE06 is 4.85 eV."]}, "run_times": {"this_property": ["r²SCAN+rVV10 single point, 9 runs (78 atoms): from 9 s (30 k-points) to 50 s (6 k-points, cell with vacuum) on 16 vCPUs, summing to 3.0 min.", "r²SCAN+rVV10 relaxation in a fixed cell, 9 runs (78 atoms): from 37 s (6 k-points, cell with vacuum, 9 steps) to 3.1 min (6 k-points, cell with vacuum, 24 steps) on 16 vCPUs, summing to 13 min.", "r²SCAN+rVV10 single point with band energies, 2 runs (78 atoms, 6 k-points, cell with vacuum): 67 s (bands at 12 k-points) and 4.0 min (bands at 37 k-points) on 16 vCPUs (Intel Xeon).", "HSE06 single point with band energies (78 atoms, 4 k-points, bands at 1 k-point, cell with vacuum): 59 s on 32 vCPUs (AMD EPYC).", "HSE06 single point with band energies (78 atoms, 8 k-points, bands at 1 k-point): 24 s on 16 vCPUs (AMD EPYC).", "Together these used 6.4 vCPU-hours."]}}